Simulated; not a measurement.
{"formula": "C14H12ClNO3S", "space_group": "P-1", "property": "orbital make-up of the electronic states", "method": {"name": "r²SCAN+rVV10, with Löwdin's projections of the states", "program": "our DFT code", "known_error": "In our tests on 61 crystals, our DFT code and VASP agreed within 0.05 eV on a centre and 1 point on a share nine times in ten, but another choice of orbitals often changes a share by 10 to 60% of itself, and typically moves a centre by 0.1 eV, or by 0.3 for an early metal's d and 0.7 for a metal's p."}, "notes": ["Our DFT code projects the states on free atoms' orbitals, made orthogonal by Löwdin's method, and our own script averages over energy, so counts and shares are approximate.", "A shell's centre is the mean energy of the middle 80% of its filled states, over all its element's atoms, and its marks are the means around their 10% and 90% points. Its count includes its share of the bonds, so a formally empty shell has one too.", "Energies are from the valence-band top, and states are counted down to −12 eV. A shell may have gaps between its marks, so its centre is a mean and needn't be a level. Weight in a distant band can pull a mark far out, and the centre too.", "The shares of the highest filled and the lowest empty state are means over any states that are degenerate with them. Those within 0.3 eV can differ, since a flatter band nearby can outweigh that state.", "The rest of the states lies in shells that aren't named, such as most elements' outer s, or in no orbital, as between the atoms.", "The remaining notes are on the crystal's structure and ground state.", "In a crystal of molecules, the gap in r²SCAN+rVV10 was typically 35 to 45% narrower than by G₀W₀ in our tests."], "caution": "Some of these results are doubtful; see the notes after them.", "structure": {"cell": {"a": 6.366, "b": 10.245, "c": 10.66, "alpha": 80.34, "beta": 72.52, "gamma": 83.87}, "sites": [["C", "2i", 0.0075, 0.1699, 0.0239], ["C", "2i", -0.0167, 0.5103, 0.7368], ["C", "2i", 0, 0.3898, 0.8344], ["C", "2i", 0.1548, 0.7054, 0.1389], ["C", "2i", 0.1508, 0.8159, 0.0443], ["C", "2i", 0.1579, 0.2664, 0.9989], ["C", "2i", 0.1575, 0.3783, 0.9041], ["C", "2i", 0.1724, 0.8963, 0.599], ["C", "2i", 0.2432, 0.9916, 0.6532], ["C", "2i", 0.2954, 0.7764, 0.5836], ["C", "2i", 0.3142, 0.4842, 0.8847], ["C", "2i", 0.4333, 0.9621, 0.6937], ["C", "2i", 0.4454, 0.1585, 0.3198], ["C", "2i", 0.4867, 0.7482, 0.6231], ["H", "2i", -0.0122, 0.9163, 0.9024], ["H", "2i", 0.0232, 0.9143, 0.5685], ["H", "2i", 0.1518, 0.0866, 0.6645], ["H", "2i", 0.2767, 0.6919, 0.1931], ["H", "2i", 0.2706, 0.8902, 0.0232], ["H", "2i", 0.2766, 0.2572, 0.0551], ["H", "2i", 0.2356, 0.5836, 0.8715], ["H", "2i", 0.2982, 0.4578, 0.6191], ["H", "2i", 0.2993, 0.1808, 0.2865], ["H", "2i", 0.3732, 0.4751, 0.9718], ["H", "2i", 0.4167, 0.3449, 0.3889], ["H", "2i", 0.458, 0.4767, 0.7987], ["O", "2i", 0.0167, 0.7056, 0.4752], ["O", "2i", 0.1765, 0.4112, 0.2483], ["O", "2i", 0.4036, 0.6117, 0.4097], ["N", "2i", 0.1664, 0.5252, 0.6263], ["S", "2i", 0.214, 0.6571, 0.5098], ["Cl", "2i", 0.523, 0.0777, 0.7643]], "relaxed_in": "r²SCAN+rVV10", "starting_structure": "a measured one from the Crystallography Open Database"}, "values": {"filled_shells": {"C 2p": {"electrons_per_atom": 2.8, "centre_eV": -4.33, "lower_mark_eV": -9.1, "upper_mark_eV": -0.6}, "H 1s": {"electrons_per_atom": 0.7, "centre_eV": -5.36, "lower_mark_eV": -10.0, "upper_mark_eV": -2.5}, "O 2p": {"electrons_per_atom": 4.7, "centre_eV": -3.45, "lower_mark_eV": -6.8, "upper_mark_eV": -1.0}, "N 2p": {"electrons_per_atom": 3.7, "centre_eV": -5.22, "lower_mark_eV": -9.6, "upper_mark_eV": -1.3}, "S 3p": {"electrons_per_atom": 1.5, "centre_eV": -7.35, "lower_mark_eV": -10.3, "upper_mark_eV": -4.2}, "Cl 3p": {"electrons_per_atom": 5.1, "centre_eV": -2.88, "lower_mark_eV": -6.3, "upper_mark_eV": -1.1}}, "shares_within_0.3_eV_of_the_valence_band_top_percent": {"C 2p": 79, "O 2p": 14, "H 1s": 3, "Cl 3p": 3, "N 2p": 1, "the rest": 1}, "shares_within_0.3_eV_of_the_conduction_band_bottom_percent": {"C 2p": 75, "O 2p": 6, "S 3p": 5, "Cl 3p": 3, "N 2p": 1, "H 1s": 1, "the rest": 9}, "shares_of_the_highest_filled_state_percent": {"C 2p": 85, "O 2p": 8, "H 1s": 4, "Cl 3p": 2, "N 2p": 1, "the rest": 1}, "shares_of_the_lowest_empty_state_percent": {"C 2p": 72, "O 2p": 8, "S 3p": 7, "Cl 3p": 2, "N 2p": 1, "H 1s": 1, "the rest": 9}}, "ground_state": {"method": "r²SCAN+rVV10", "program": "our DFT code", "energy_above_hull_meV_per_atom": 258, "magnetic_order": "none"}, "notes_on_the_results": {"notes": ["What a shell has below the lowest energy that is counted, as in the 2s bands of N, O and F, is left out, so its count can be short. That limit may run through a band here, so the marks and centres of S 3p may depend on it.", "The remaining notes are on the crystal's structure and ground state.", "Its volume ends 7% smaller than in the measured structure from which it began. The calculation leaves out thermal and zero-point expansion."]}, "run_times": {"this_property": ["Our DFT code, r²SCAN+rVV10 single point with density of states (64 atoms, 36 k-points, 324-point k-mesh for the density of states): 2.5 min on 16 vCPUs (AMD EPYC)."]}}